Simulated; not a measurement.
{"formula": "Zr6FeCo5", "space_group": "Cmmm", "property": "orbital make-up of the electronic states", "method": {"name": "r²SCAN, with Löwdin's projections of the states", "program": "our DFT code", "known_error": "In our tests on 61 crystals, our DFT code and VASP agreed within 0.05 eV on a centre and 1 point on a share nine times in ten, but another choice of orbitals often changes a share by 10 to 60% of itself, and typically moves a centre by 0.1 eV, or by 0.3 for an early metal's d and 0.7 for a metal's p."}, "notes": ["Our DFT code projects the states on free atoms' orbitals, made orthogonal by Löwdin's method, and our own script averages over energy, so counts and shares are approximate.", "A shell's centre is the mean energy of the middle 80% of its filled states, over all its element's atoms, and its marks are the means around their 10% and 90% points. Its count includes its share of the bonds, so a formally empty shell has one too.", "Energies are from the Fermi level, and states are counted down to −12 eV, or −17 for Zr 4d. A shell may have gaps between its marks, so its centre is a mean and needn't be a level. Weight in a distant band can pull a mark far out, and the centre too.", "Densities of states are of both spins, and are converged to about 5%, except beside narrow peaks and in dips. Those at the Fermi level are averaged over about 0.1 eV, so beside a steep edge they take in its tail.", "The rest of the states lies in shells that aren't named, such as most elements' outer s, or in no orbital, as between the atoms. Most metals' empty p shells aren't projected on, so their neighbours' counts and shares take in part of that weight.", "The remaining notes are on the crystal's structure and ground state.", "r²SCAN puts the magnetic metals Cr, Fe and Co too low in energy beside many of their compounds, so one that has been made can seem unstable, most of all where that element is among its competing phases.", "r²SCAN can give a metal moments that are too large, or that the real one lacks, and can choose the wrong order."], "values": {"filled_shells": {"Zr 4d": {"electrons_per_atom": 3.2, "centre_eV": -2.36, "lower_mark_eV": -4.1, "upper_mark_eV": -0.6}, "Fe 3d": {"electrons_per_atom": 6.9, "centre_eV": -1.67, "lower_mark_eV": -3.0, "upper_mark_eV": -0.7}, "Co 3d": {"electrons_per_atom": 7.8, "centre_eV": -2.4, "lower_mark_eV": -3.7, "upper_mark_eV": -1.2}}, "states_at_the_fermi_level_per_eV_per_atom": 0.53, "mean_states_per_eV_per_atom_in_ranges_from_the_fermi_level": {"−1.5 to 0 eV": 0.92, "−0.3 to 0 eV": 0.5, "0 to 0.3 eV": 0.54, "0 to 1.5 eV": 0.88}, "shares_at_the_fermi_level_percent": {"Zr 4d": 57, "Co 3d": 16, "Fe 3d": 5, "the rest": 22}, "states_at_the_fermi_level_per_eV_per_atom_of_its_element": {"Zr 4d": 0.6, "Fe 3d": 0.34, "Co 3d": 0.2}}, "structure": {"cell": {"a": 4.537, "b": 13.609, "c": 6.404}, "sites": [["Zr", "4k", 0, 0, 0.2484], ["Zr", "8n", 0, 0.3344, 0.2493], ["Fe", "2b", 0.5, 0, 0], ["Co", "2c", 0.5, 0, 0.5], ["Co", "4i", 0, 0.1674, 0], ["Co", "4j", 0, 0.1665, 0.5]], "relaxed_in": "r²SCAN", "starting_structure": "a calculated one from the Alexandria database"}, "ground_state": {"method": "r²SCAN", "program": "our DFT code", "energy_above_hull_meV_per_atom": 13, "magnetic_order": "ferromagnetic"}, "notes_on_the_results": {"notes": ["Within 1.5 eV of the Fermi level the density of states, per eV and atom and averaged over about 0.1 eV, is highest (1.82) at the upper end of that range. Within 1.5 eV of the Fermi level it is lowest (0.50) at −0.10 eV."]}, "run_times": {"this_property": ["Our DFT code, r²SCAN single point with density of states (12 atoms, 384 k-points, 2,250-point k-mesh for the density of states, spin-polarised): 3.2 min on 16 vCPUs (Intel Xeon)."]}}